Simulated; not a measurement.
{"formula": "BAsO4", "space_group": "I-4", "property": "point defect", "of": {"defect": "interstitial As"}, "method": {"name": "r²SCAN supercell at one k-point, searched from several starting structures in PBEsol, relaxed in VASP, given its energies by single points in our DFT code, corrected for its size, and set against HSE06's band edges", "program": "VASP 6.6.1 for the supercells' structures, with our DFT code for their energies, our DFT code for the band edges and the permittivity, and pydefect 0.10.1 for the correction", "known_error": "This sort of defect wasn't checked systematically, but donors' levels deeper than 0.1 eV were 0.4 eV from measured ones on average, and anion vacancies' 0.6 eV; formation energies were 0.5 eV off for Schottky and Frenkel pairs, nearly all in halides, and a like calculation of neutral oxygen vacancies was 0.8 eV off. All those tests but the oxygen vacancies' had VASP's energies for the supercells, and not our DFT code's. The cells weren't relaxed again in our DFT code, which would usually change the energies only slightly. A capture's relaxation and emission peak are more sensitive to that."}, "notes": ["Charges from +5 to −1 were calculated, in a supercell of 78 atoms whose images lie 10.0 Å apart. There, at one mean-value k-point, away from Γ, VASP relaxed 26 defect structures with PBEsol, and then, with r²SCAN, the best at each charge that the defect held. A relaxation stops, often at its first step in the second functional, once it is predicted to gain under 4 meV more in the first or 8 meV in the second, and that gain is counted. One that runs out of steps may have up to 50 meV left. The size correction (after Kumagai and Oba) uses a static permittivity of 5.1 to 6.0 by axis.", "The remaining notes are on the crystal's structure and ground state.", "The gap in r²SCAN is typically 20 to 30% too narrow, by our tests."], "structure": {"cell": {"a": 4.486, "c": 6.813}, "sites": [["B", "2a", 0, 0, 0], ["As", "2c", 0, 0.5, 0.25], ["O", "8g", 0.1579, 0.2246, 0.1175]], "relaxed_in": "r²SCAN", "starting_structure": "a measured one from the Crystallography Open Database"}, "values": {"host_band_gap_eV": 6.86, "stable_charges": [5, 3, 1, 0, -1], "transition_levels": [{"charges": "+5/+3", "above_valence_band_eV": 0.29, "below_conduction_band_eV": 6.57}, {"charges": "+3/+1", "above_valence_band_eV": 2.33, "below_conduction_band_eV": 4.53}, {"charges": "+1/0", "above_valence_band_eV": 3.44, "below_conduction_band_eV": 3.42}, {"charges": "0/-1", "above_valence_band_eV": 4.61, "below_conduction_band_eV": 2.25}], "formation_energy_with_fermi_level_at_valence_band_top_eV": {"+5": -4.19, "+4": -3.04, "+3": -3.6, "+2": -1.0, "+1": 1.06, "0": 4.5, "-1": 9.11}, "formation_energy_with_fermi_level_in_mid_gap_eV": 4.49, "growth_for_these_energies": {"favours_the_defect": "most", "chemical_potentials_from_elements_at_0_K_eV": {"As": -1.02}, "in_equilibrium_with": ["solid B₂O₃ from the Materials Project", "solid As₂O₃ from the Materials Project"]}, "opposite_growth": {"chemical_potentials_from_elements_at_0_K_eV": {"As": -1.84}, "in_equilibrium_with": ["O₂ gas at 1000 K and 1 bar", "solid B₂O₃ from the Materials Project"], "adds_to_formation_energy_eV": 0.82}, "unpaired_electrons": {"+5": 0, "+3": 0, "+1": 0, "0": 1, "-1": 0}}, "ground_state": {"method": "r²SCAN", "program": "our DFT code", "energy_above_hull_meV_per_atom": 0, "magnetic_order": "none"}, "notes_on_the_results": {"notes": ["Aligned by the mean electrostatic potential, HSE06's valence-band top lies 0.86 eV below r²SCAN's, and its conduction-band bottom 0.50 eV above r²SCAN's, whose gap is 5.50 eV with the supercell's settings. Unless it is said below, a deep level stays put while those edges move, so its depth changes by that edge's shift.", "The formation energies and levels are from single points in our DFT code with r²SCAN, at the same k-point, on the structures that VASP relaxed: the perfect cell's and the defect's at charges of +5, +4, +3, +2, +1, 0 and −1. The elements' energies are our DFT code's too, as the chemical potentials are. The structures, the spins, the orbitals that decide which states count and the relaxation that follows a capture are VASP's. So are r²SCAN's own gap and band edges above, and the energy by which the perfect crystal traps a carrier, which therefore compares only roughly with the energies here.", "The level (+5/+3) takes more than one electron at once (negative U), and there the charge +4 lies 0.85 eV higher. The level (+3/+1) takes more than one electron at once (negative U), and there the charge +2 lies 0.27 eV higher.", "At a charge of +3, it has 4 O at 1.88 to 2.14 Å. At a charge of +1, it has 1 O at 1.72 Å, and 2 O atoms have moved 0.6 to 0.8 Å off their sites. At a charge of +5, it has 4 O at 1.72 Å. At a charge of 0, with one unpaired electron and 50% of the atoms' spin on one As, it has 2 O at 1.72 to 1.87 Å, and one As atom has moved 1.4 Å away from it. At a charge of −1, it has 2 O at 1.76 to 1.89 Å, and one As atom has moved 1.3 Å away from it.", "From its element at 0 K, whatever else that would form, it costs 1.02 eV less.", "No figures are given for its capture of a hole at a charge of 0, since its two charges' structures may be different orientations of the defect.", "That near the valence-band top, and at so high a charge, (+5/+3) may not lie in the gap at all, given the error of the correction for the cell's size. At a charge of +5 the correction for the cell's size is 8.7 eV. It takes the charge as a point, and hasn't been tested here at so high a charge, so what rests on that state is less sure than usual.", "O₂ is taken as no richer than at 1000 K and 1 bar, and all else is at 0 K. With the Fermi level less than 1.20 eV above the valence-band top its energy is below zero, so it would form until it had pushed the Fermi level back.", "The size correction reaches 8.7 eV, so the energy at a charge of +5, +4, +3 and +2 is less sure. The level (+5/+3) lies inside r²SCAN's own valence band, and would leave the gap if it moved with that edge to HSE06's. By this method, the last hole at a charge of +5 is bound hardly more deeply, if at all, than one that traps itself in the perfect crystal, which gains 0.91 eV with its self-interaction avoided. So it may belong or pass to the host, and that charge may not be stable. Each charge's spin was chosen at a k-point that splits degenerate levels, and in PBEsol unless another came close there, so a higher one may be the true one. Only its likeliest places were calculated, so a lower one may have been missed. Only the nearest neighbours are listed, so longer bonds may be left out. HSE06 often makes so wide a gap too narrow, by a few tenths of an eV or, in the widest, by over 2 eV, so levels may lie further from one edge or both than is given, and one just inside the true gap may be missed. The edges' error also passes into the formation energies of charged states, and of those with a shallow or localised carrier.", "The remaining notes are on the crystal's structure and ground state.", "An estimate puts this formula's other structure higher. It rests on a stored DFT result in our DFT code's r²SCAN+rVV10, shifted by a fit to the scale of our DFT code's r²SCAN. Only the shift depends on a structure that a learned potential relaxed."]}, "run_times": {"this_property": ["Our DFT code, r²SCAN single point (6 atoms, 5×5×5 k-mesh): 4 s on 4 vCPUs (Intel Xeon 6975P-C).", "Our DFT code, HSE06 single point with band energies (6 atoms, 75 k-points, bands at 2 k-points): 12 s on 16 vCPUs (Intel Xeon).", "Our DFT code, r²SCAN single point with band energies (6 atoms, 7×7×7 k-mesh, bands at 4 k-points): 6 s on 4 vCPUs (Intel Xeon).", "Our DFT code, r²SCAN DFPT Γ-point phonons, permittivity and Born charges with their ground state (6 atoms, 5×5×5 k-mesh, further k-points of its own for the field's response): 17 s on 4 vCPUs (AMD EPYC).", "pydefect, finite-size charge corrections, 34 runs: 2 to 4 s each on 4 vCPUs, summing to 81 s.", "Our DFT code, r²SCAN single point, 8 runs (1 k-point): from 33 s (78 atoms) to 2.2 min (79 atoms, spin-polarised, charged cell) on 4 vCPUs (Intel Xeon), summing to 11 min.", "Its runs, timed or not, include those on the perfect crystal, and any on an element, but not those behind its hull of competing phases."]}}